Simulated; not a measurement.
{"property": "core-level binding energies and their shifts (XPS)", "surface": "bare Ru(0001)", "species": "EtSH (ethanethiol), adsorbed whole. Its S is bonded to 2 Ru of the surface.", "structure_from": "r²SCAN+rVV10 in our DFT code relaxed it, after a search with a learned potential. It's the lowest structure found in which the adsorbate stays whole, but the search also met a lower product of a reaction. In that functional it lies at -1.94 eV from the clean slab and the free adsorbate.", "series": ["Core levels after adsorption of H2S and the thiols, RSH, on bare Ru(0001), changing the group R", "Core levels after adsorption of ethyl compounds, EtX, on bare Ru(0001), changing the head group X", "Core levels after adsorption of EtSH on the close-packed faces of bare metals, changing the metal", "Core levels after adsorption of EtSH on the metals, nitrides and oxides that meet in selective deposition, changing the surface", "Core levels after adsorption of EtSH on Ru(0001), changing how the surface is ended"], "slab": "The slab was cut from the bulk crystal, with 4 atomic layers. The lowest 2 are held at the bulk's places. Here its cell has 64 Ru, 2 C, S and 6 H in all, on 1.01 nm², which makes 0.99 of the added species per nm².", "definition": "A binding energy is the energy that takes one electron out of that atom's core shell, with the other electrons relaxed and the nuclei held, as in the main line of an X-ray photoelectron spectrum (XPS). It counts from the Fermi level. For a shift from a gas, the clean face's work function is added. A shift is this line less the other, so that a positive one is a higher binding energy. Its initial-state part is the change in the depth of the shell's Kohn–Sham level without a hole, and its final-state part is the rest, which is negative where the hole is better screened. Satellites, multiplets and vibrations are left out.", "method": "Plane-wave PAW DFT in VASP 6.6.1, in r²SCAN, RPBE and PBEsol, all on that one structure, with a cutoff of 450 eV, real-space projectors, Gaussian smearing of 0.15 eV, a shifted 3×3 mesh, and the Coulomb kernel cut off across the vacuum. The PAW files are Ru, C, S_GW and H. Each energy is the difference of two self-consistent total energies, with and without the hole (ΔSCF). The hole is spherical and has no spin, and the rest of the core is frozen. The runs have no spin. The electron goes to the Fermi level. Our own classical correction, for a charge and its mirror image with the calculated dipole, takes out the repulsion of the hole's periodic images. Charges are Bader's, from critic2, and count the hole's own. They're only a rough guide to a shift, since a hole makes its atom's basin swell, and the border between two atoms of one element moves easily. So a species' gain of Bader electrons overstates what the hole draws from the slab, most of all where its atom is bonded to the surface. A bond here is a distance within about 0.4 Å of the sum of two covalent radii.", "scale": "The calculation gives only differences, so each functional is made to match one measured line of each element, which no shift depends on: S 2p3/2 at 170.2 eV in H2S gas (as given by Jolly, 1980); C 1s at 290.84 eV in CH4 gas (as given by Wang and Chong, 2025); Ru 3d5/2 at 280 eV from the Fermi level in ruthenium (as given by the X-Ray Data Booklet).", "known_errors": "Our lab check was on faces of metals, clean and with atoms or small molecules. r²SCAN missed 19 measured shifts of the substrate's own top atoms by 0.07 eV on average, or 20% of their mean size (RPBE by 0.06 eV and PBEsol by 0.06 eV), and by 0.1 at most, and had the right sign in 15 of the 15 of 0.2 eV or more. It missed 34 binding energies by 0.20 eV on average, or 0.05% (RPBE by 0.26 eV and PBEsol by 0.27 eV), and by 0.7 at most. In a change of those from one species or surface to another it missed by 0.29 eV, or 23% of the changes' mean size. That met our own marks. It had no case like this one, with such a species on this sort of substrate, so these values' errors may be larger. On the molecules by which we chose the PAW files, r²SCAN's shifts differed on average from those of all-electron PySCF, whose whole core relaxes, by 0.29 eV for S (6%; 6 molecules; 0.05 eV in the final-state part alone), 0.05 eV for C (1%; 10 molecules; 0.03 eV in the final-state part alone) and 0.34 eV for Ru (5%; 3 molecules; 0.07 eV in the final-state part alone). In tests on Al, Cu or Ru, a line moved by 0.02 eV on average and 0.07 at most with the holes twice as far apart, at the same coverage (6 holes, in PBEsol); by 0.01 eV on average and 0.02 at most with a finer k-mesh (6 holes, in PBEsol); by 0.04 eV on average and 0.14 at most with a cutoff of 600 eV and exact projectors (6 holes, in r²SCAN). At the top of a tall species the holes' distance moved one by 0.11 eV. No thicker slab of a metal was tested. No shift of a surface species from a free molecule was checked against measurements, and such a one also has the error of the face's vacuum level. The lines are for this coverage, and include the field of the species in the other cells. In three PBEsol tests outside metals, a quarter of the coverage moved a line by 0.14 to 0.37 eV, or 14 to 27% of the species' change to the vacuum level. A line also depends on its structure: bonds 0.02 Å shorter moved one molecule's Hf 4f by 0.22 eV.", "substrate": {"about": "Its own lines are of a hole in a supercell of 96 atoms of the bulk crystal, at the slab's calculated lattice. The scales' crystals have lattices of their own, so even a pure metal's line can differ a little from the one that sets its scale.", "binding_energy_eV": {"Ru 3d5/2": {"r²SCAN": 279.99, "RPBE": 280.0, "PBEsol": 279.99}}, "clean_face's_work_function_eV": {"r²SCAN": 5.05, "RPBE": 4.87, "PBEsol": 5.17}, "work_function_with_the_species_in_r²SCAN_eV": 3.94}, "lines": [{"line": "S 2p3/2", "atom": "S1", "which_is": "S in EtSH, bonded to H and C, and to 2 Ru of the surface", "atoms_like_it_with_itself": 1, "bond_lengths_ang": {"H": [1.36], "C": [1.84], "surface Ru": [2.3, 2.31]}, "height_over_the_clean_face's_outermost_heavy_atom_ang": 1.9, "binding_energy_eV": {"r²SCAN": 164.06, "RPBE": 164.03, "PBEsol": 164.03}, "shifts": [{"from": "free EtSH's S bonded to H and C", "eV": {"r²SCAN": -0.06, "RPBE": -0.26, "PBEsol": -0.02}, "initial-state_part_in_r²SCAN_eV": 3.32, "final-state_part_in_r²SCAN_eV": -3.38}], "in_r²SCAN": {"bader_charge_without_and_with_the_hole_e": [-0.03, -0.24], "species'_gain_of_bader_electrons_with_the_hole": 0.8, "correction_for_the_hole's_images_already_included_eV": -0.01}}, {"line": "C 1s", "atom": "C2", "which_is": "C in EtSH, bonded to 2 H, C and S", "atoms_like_it_with_itself": 1, "bond_lengths_ang": {"H": [1.09, 1.1], "C": [1.51], "S": [1.84]}, "height_over_the_clean_face's_outermost_heavy_atom_ang": 3.2, "binding_energy_eV": {"r²SCAN": 285.02, "RPBE": 284.99, "PBEsol": 284.98}, "shifts": [{"from": "free EtSH's C bonded to 2 H, C and S", "eV": {"r²SCAN": -1.47, "RPBE": -1.61, "PBEsol": -1.43}, "initial-state_part_in_r²SCAN_eV": 1.43, "final-state_part_in_r²SCAN_eV": -2.9}], "in_r²SCAN": {"bader_charge_without_and_with_the_hole_e": [-0.11, -1.08], "species'_gain_of_bader_electrons_with_the_hole": 0.68, "correction_for_the_hole's_images_already_included_eV": -0.04}}, {"line": "C 1s", "atom": "C3", "which_is": "C in EtSH, bonded to 3 H and C", "atoms_like_it_with_itself": 1, "bond_lengths_ang": {"H": [1.09, 1.09, 1.09], "C": [1.51]}, "height_over_the_clean_face's_outermost_heavy_atom_ang": 3.8, "binding_energy_eV": {"r²SCAN": 285.18, "RPBE": 285.18, "PBEsol": 285.07}, "shifts": [{"from": "free EtSH's C bonded to 3 H and C", "eV": {"r²SCAN": -0.68, "RPBE": -0.81, "PBEsol": -0.68}, "initial-state_part_in_r²SCAN_eV": 1.3, "final-state_part_in_r²SCAN_eV": -1.98}], "in_r²SCAN": {"bader_charge_without_and_with_the_hole_e": [0.03, -1.13], "species'_gain_of_bader_electrons_with_the_hole": 0.49, "correction_for_the_hole's_images_already_included_eV": -0.14}}, {"line": "Ru 3d5/2", "atom": "Ru4", "which_is": "surface Ru bonded to 9 Ru, and to S of the species", "atoms_like_it_with_itself": 2, "bond_lengths_ang": {"Ru": "2.62 to 2.76", "species S": [2.31]}, "height_over_the_clean_face's_outermost_heavy_atom_ang": 0.1, "binding_energy_eV": {"r²SCAN": 279.76, "RPBE": 279.77, "PBEsol": 279.77}, "shifts": [{"from": "the substrate's own line", "eV": {"r²SCAN": -0.24, "RPBE": -0.23, "PBEsol": -0.22}, "initial-state_part_in_r²SCAN_eV": -0.23, "final-state_part_in_r²SCAN_eV": -0.01}], "in_r²SCAN": {"bader_charge_without_and_with_the_hole_e": [0.01, -0.27], "correction_for_the_hole's_images_already_included_eV": 0.0}}], "agreement_of_the_functionals": {"shifts_whose_sign_they_agree_on": 3, "shifts_whose_sign_they_disagree_on": 0, "other_shifts_within_0.1_eV_of_zero_in_one_or_more": 1, "their_mean_span": "0.15 eV, or 24% of the shifts' mean size"}, "clean_face's_top_atoms'_binding_energies_in_r²SCAN_eV": ["Ru bonded to 9 Ru, 0.0 Å deep: 279.65", "Ru bonded to 12 Ru, 2.0 Å deep: 280.16"], "structure": {"about": "In Å, with z along the outward normal. The atoms with lines are numbered, and the rest of the species and the slab's nearest atoms follow.", "cell_ang": [[10.788, 0.0, 0.0], [-5.394, 9.343, 0.0], [0.0, 0.0, 21.0]], "atoms": ["S1 0.00 0.00 0.00", "C2 0.09 1.33 1.27", "C3 1.45 1.39 1.91", "Ru4 -1.37 0.01 -1.86", "H 1.48 2.20 2.64", "H 1.70 0.46 2.43", "H 2.22 1.58 1.16", "H -0.73 1.13 1.97", "H -0.15 2.24 0.71", "H 0.04 -1.04 0.88", "Ru 1.35 0.00 -1.87", "Ru -2.71 0.77 -3.98", "Ru -0.01 0.77 -3.98", "Ru -1.36 -1.56 -3.98", "Ru -0.01 2.39 -1.93", "Ru -4.07 -0.01 -1.92", "Ru -2.72 2.34 -1.93", "Ru -2.72 -2.35 -1.92", "Ru -0.01 -2.40 -1.94", "Ru 2.70 2.35 -1.93"]}, "run_times": ["the ground state of a slab in VASP, in PBEsol and then RPBE and then r²SCAN (73 atoms): 1,415 s on 16 vCPUs (Intel Xeon).", "a core hole of a slab in VASP, in PBEsol and then RPBE and then r²SCAN, 4 runs (73 atoms): 933 to 1,701 s each on 16 vCPUs (AMD EPYC)."]}